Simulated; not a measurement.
{"formula": "Cu2MgSiTe4", "space_group": "I-42m", "property": "point defect", "of": {"defect": "Te vacancy"}, "method": {"name": "HSE06 supercell at one k-point, with the atoms held where r²SCAN+rVV10 left them after a search in PBEsol, and corrected for its size", "program": "VASP 6.6.1, with our DFT code for the band gap and the permittivities, and pydefect 0.10.1 for the correction", "known_error": "Seven anion vacancies' levels were 0.5 eV from measured ones on average."}, "notes": ["Charges from +2 to 0 were calculated, in a supercell of 48 atoms whose images lie 11.3 Å apart. There, at one mean-value k-point, away from Γ, VASP relaxed eight defect structures with PBEsol, and then, with r²SCAN+rVV10, the best at each charge that the defect held. A relaxation stops, often at its first step in the second functional, once it is predicted to gain under 4 meV more in the first or 8 meV in the second, and that gain is counted. One that runs out of steps may have up to 50 meV left. The size correction (after Kumagai and Oba) uses a static permittivity of 10.5 to 11.1 by axis.", "Only the nearest neighbours are listed, so longer bonds may be left out.", "The remaining notes are on the crystal's structure and ground state.", "r²SCAN+rVV10 puts Cu's and Ag's filled d levels too high, so such a compound's gap is typically 0.6 to 1.1 eV too narrow, and can close.", "With spin–orbit coupling a gap in r²SCAN+rVV10 is usually too narrow, so it needn't be nearer the real one than the gap without."], "caution": "Some of these results are doubtful; see the notes after them.", "values": {"host_band_gap_eV": 1.56, "stable_charges": [2, 1, 0], "further_charges_may_be_stable": true, "transition_levels": [{"charges": "+2/+1", "above_valence_band_eV": 0.08, "below_conduction_band_eV": 1.48}, {"charges": "+1/0", "above_valence_band_eV": 0.22, "below_conduction_band_eV": 1.34}]}, "structure": {"cell": {"a": 6.11, "c": 11.741}, "sites": [["Cu", "4d", 0, 0.5, 0.25], ["Mg", "2a", 0, 0, 0], ["Si", "2b", 0, 0, 0.5], ["Te", "8i", 0.232, 0.232, 0.3667]], "relaxed_in": "r²SCAN+rVV10", "starting_structure": "a calculated one, made by putting other elements into a structure from the Materials Project or the Crystallography Open Database and relaxing it with the learned potential PET-OMat"}, "ground_state": {"method": "r²SCAN+rVV10", "program": "our DFT code", "energy_above_hull_meV_per_atom": 25, "magnetic_order": "none"}, "notes_on_the_results": {"notes": ["VASP then ran HSE06 on three of the defect's structures and on the perfect cell, with the atoms held. Those are the states that were stable in r²SCAN or might become so, and the hybrid hasn't tested any other charge. The valence-band top is the perfect cell's highest level, moved by r²SCAN's step from its k-point to the true top, and the gap of 1.6 eV is HSE06's by our DFT code. These values leave out spin–orbit coupling, which narrows the ground state's gap by 0.15 eV.", "As the Fermi level rises through the gap, the defect's charge goes from +2 to +1, then 0. (+2/+1) lies 0.08 eV above the valence-band top and 1.48 eV below the conduction-band bottom. (+1/0) lies 0.22 eV above the valence-band top and 1.34 eV below the conduction-band bottom. No negative state was found to be stable in the gap.", "Counting from the valence-band top, the study from r²SCAN+rVV10's energies, in the same gap, has (+2/+1) at 0.07 eV; (+1/0) at 0.21 eV. Not all of that study's levels are settled.", "At a charge of +2, one Mg atom nearby moves 1.8 Å away from the site, and then has 4 Te at 2.78 to 3.20 Å, 2 Cu at 2.81 to 2.84 Å and 1 Si at 3.23 Å. At a charge of +1, with one unpaired electron and 35% of the atoms' spin on one Si, one Mg atom nearby moves 1.8 Å away from the site, and then has 4 Te at 2.78 to 3.21 Å, 2 Cu at 2.82 Å and 1 Si at 3.25 Å. At a charge of 0, its nearest Si (at first 2.54 Å away) moves about 0.4 Å inwards, its 2 nearest Cu (at first 2.56 Å away) move about 0.65 Å outwards, and its nearest Mg (at first 2.80 Å away) moves about 0.65 Å inwards.", "No run was made at a negative charge, since the search stops where PBEsol shows no level of the defect's own for more electrons, so such a state isn't ruled out. That near the valence-band top, and at so high a charge, (+2/+1) may not lie in the gap at all, given the error of the correction for the cell's size.", "The charge +1 is stable by only 0.07 eV, which is within this method's error, so it may not be stable at all."]}, "run_times": {"this_property": ["Our DFT code, r²SCAN single point, 2 runs (8 atoms): 13 s (75 k-points) and 15 s (200 k-points) on 4 vCPUs (Intel Xeon).", "Our DFT code, r²SCAN single point with band energies, 3 runs (8 atoms): from 6 s (75 k-points, bands at 14 k-points) to 10 s (75 k-points, bands at 49 k-points) on 4 vCPUs, summing to 24 s.", "Our DFT code, HSE06 single point with band energies (8 atoms, 75 k-points, bands at 4 k-points): 74 s on 16 vCPUs (AMD EPYC).", "Our DFT code, r²SCAN DFPT Γ-point phonons, permittivity and Born charges with their ground state (8 atoms, 5×5×5 k-mesh, further k-points of its own for the field's response): 60 s on 16 vCPUs (AMD EPYC).", "pydefect, finite-size charge corrections, 8 runs: 1 to 3 s each on 4 vCPUs (AMD EPYC), summing to 16 s.", "Its runs, timed or not, include those on the perfect crystal, and the semilocal search for the defect's structures."]}}